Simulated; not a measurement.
{"formula": "V2Pd9Ag", "space_group": "P4/mmm", "property": "Bader charges", "method": {"name": "r²SCAN, with Bader's analysis of the density", "program": "our DFT code", "known_error": "In our tests on over 100 crystals, our DFT code's and VASP's mean charges of an element differed by 0.01 e in the median, and by about 0.3 e at most, in perchlorates, where our DFT code's match a calculation with all the electrons."}, "notes": ["Sites are numbered by element in the order of the structure's list, and are given only where an element's atoms differ by 0.05 e or more.", "A Bader charge is not an oxidation state: in a salt it's usually smaller, and in an alloy it also counts how the atoms share the space.", "Our own script averages the atoms' charges, and gives any maximum of the density on a bond between two like atoms of a non-metal or metalloid to those atoms.", "Electrons between the atoms, as in an electride, count as an atom's unless the density has a maximum there.", "The remaining notes are on the crystal's structure and ground state.", "r²SCAN can give a metal moments that are too large, or that the real one lacks, and can choose the wrong order."], "structure": {"cell": {"a": 3.889, "c": 11.763}, "sites": [["V", "2g", 0, 0, 0.3295], ["Pd", "1c", 0.5, 0.5, 0], ["Pd", "2e", 0, 0.5, 0.5], ["Pd", "2h", 0.5, 0.5, 0.3388], ["Pd", "4i", 0, 0.5, 0.1769], ["Ag", "1a", 0, 0, 0]], "relaxed_in": "r²SCAN", "starting_structure": "a calculated one from the Alexandria database"}, "values": {"mean_charges_e": {"V": 1.3, "Pd": -0.3, "Ag": 0.11}, "charges_of_unlike_sites_e": {"Pd1": -0.11, "Pd2": -0.4, "Pd3": -0.37, "Pd4": -0.27}, "mean_basin_volumes_Å3": {"V": 10.0, "Pd": 15.9, "Ag": 15.2}}, "ground_state": {"method": "r²SCAN", "program": "our DFT code", "energy_above_hull_meV_per_atom": 5, "magnetic_order": "antiferromagnetic"}, "run_times": {"this_property": ["Our DFT code, r²SCAN single point with Bader charges (24 atoms, 294 k-points, spin-polarised): 1.9 min on 16 vCPUs (AMD EPYC)."]}}